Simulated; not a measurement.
{"formula": "KCrP2Se5S2", "space_group": "C2", "property": "effective masses", "method": {"name": "r²SCAN+rVV10 without spin–orbit coupling or phonons, as the bare bands' conductivity masses, averaged over each edge's carriers at 300 K", "program": "The DFT code and BoltzTraP2 26.3.1", "known_error": "We have no test on magnets, whose masses depend strongly on the functional."}, "notes": ["A carrier's mass is the harmonic mean over directions.", "The distance to the next band is the least at one k-point, among the states within 0.1 eV of the edge.", "The moments are held in their order, which a real crystal may have lost at 300 K. Another order, even of nearly the same energy, can halve or double a heavy mass.", "The remaining notes are on the crystal's structure and ground state.", "Without a U, the gap in r²SCAN+rVV10 of a compound with moments on an open d shell can be several times too narrow.", "r²SCAN+rVV10 can choose the wrong magnetic order, or give one to a crystal that really has none."], "structure": {"cell": {"a": 8.901, "b": 10.067, "c": 6.464, "beta": 94.41}, "sites": [["K", "2a", 0, 0, 0], ["Cr", "2b", 0, 0.3636, 0.5], ["P", "4c", 0.2035, 0.7138, 0.5795], ["Se", "2b", 0, 0.85, 0.5], ["Se", "4c", 0.1427, 0.5323, 0.7347], ["Se", "4c", 0.166, 0.3426, 0.2011], ["S", "4c", 0.1694, 0.1983, 0.6656]], "relaxed_in": "r²SCAN+rVV10", "starting_structure": "a calculated one from the Open Quantum Materials Database"}, "values": {"electron_mass_mₑ": 2.0, "electron_masses_by_direction_mₑ": {"at 17° from the normal to the bc plane": 1.4, "along b": 1.5, "at 17° from c": 8.9}, "electron_density_of_states_mass_mₑ": 2.6, "effective_density_of_conduction_states_at_300_K_per_cm3": 1e+20, "distance_to_the_next_conduction_band_of_its_spin_eV": 0.03, "hole_mass_mₑ": 2.0, "hole_masses_by_direction_mₑ": {"along [101]": 0.7, "along b": 20, "at 17° from [10−1]": 48}, "hole_density_of_states_mass_mₑ": 5.3, "effective_density_of_valence_states_at_300_K_per_cm3": 3.1e+20, "distance_to_the_next_valence_band_of_its_spin_eV": 0.06}, "ground_state": {"method": "r²SCAN+rVV10", "program": "dft", "energy_above_hull_meV_per_atom": 8, "magnetic_order": "antiferromagnetic"}, "notes_on_the_results": {"notes": ["The magnetic cell is twice as large as the crystal's primitive cell. That folds the bands, so the next band can be the same one, brought from another wavevector."]}, "run_times": {"this_property": ["r²SCAN+rVV10 single point with band energies, 6 runs (22 atoms, 72 k-points, spin-polarised): from 59 s (bands at 32 k-points) to 6.5 min (bands at 320 k-points) on 16 vCPUs, summing to 19 min.", "BoltzTraP2, band interpolation and Boltzmann transport (22 atoms, 20 bands, 631 irreducible k-points): 18 s on 4 vCPUs (Intel Xeon).", "Together these used 5.2 vCPU-hours."]}}